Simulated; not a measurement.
{"formula": "Ba2CoF6", "space_group": "I4/mmm", "property": "effective masses", "method": {"name": "r²SCAN+U without spin–orbit coupling or phonons, as the bare bands' conductivity masses, averaged over each edge's carriers at 300 K", "program": "The DFT code and BoltzTraP2 26.3.1"}, "notes": ["A carrier's mass is the harmonic mean over directions.", "The distance to the next band is the least at one k-point, among the states within 0.1 eV of the edge.", "The masses are averaged over magnetic domains.", "The moments are held in their order, which a real crystal may have lost at 300 K. Another order, even of nearly the same energy, can halve or double a heavy mass.", "Values are capped at 50 mₑ. A heavier mass is only rough, and the interpolation's noise can make it far too light.", "These masses can depend strongly on the U, and with the same U two codes differed by a quarter in one of our tests. Real carriers in such a crystal may hop as small polarons, which are left out.", "The remaining notes are on the crystal's structure and ground state.", "In our tests on five chlorides and bromides, the gap in r²SCAN with a U was up to 1.5 eV too narrow. We have tested no fluoride, whose gap may be several eV too narrow.", "r²SCAN+U can choose the wrong magnetic order, or give one to a crystal that really has none."], "caution": "Some of these results are doubtful; see the notes after them.", "values": {"electron_mass_mₑ": "over 50", "electron_masses_by_direction_mₑ": {"in the ab plane": "over 50", "along c": "over 50"}, "electron_density_of_states_mass_mₑ": 34, "effective_density_of_conduction_states_at_300_K_per_cm3": 4.9e+21, "distance_to_the_next_conduction_band_of_its_spin_eV": 0.96, "hole_mass_mₑ": 36, "hole_masses_by_direction_mₑ": {"in the ab plane": 24, "along c": "over 50"}, "hole_density_of_states_mass_mₑ": 17, "effective_density_of_valence_states_at_300_K_per_cm3": 1.7e+21, "distance_to_the_next_valence_band_of_its_spin_eV": 0.08}, "structure": {"cell": {"a": 4.116, "c": 16.069}, "sites": [["Ba", "4e", 0, 0, 0.3491], ["Co", "2a", 0, 0, 0], ["F", "4c", 0, 0.5, 0], ["F", "4d", 0, 0.5, 0.25], ["F", "4e", 0, 0, 0.1221]], "relaxed_in": "r²SCAN+U (U = 2.3 eV on Co)", "starting_structure": "a calculated one from the Materials Project"}, "ground_state": {"method": "r²SCAN+U", "program": "dft", "energy_above_hull_meV_per_atom": 7, "magnetic_order": "antiferromagnetic"}, "notes_on_the_results": {"notes": ["Electrons: 410 mₑ in the ab plane and 4600 along c, with a harmonic mean of 600. Their density-of-states mass, with all bands and valleys, is 33.8 mₑ. At the edge's own wavevector, the next band of its spin lies 1.29 eV higher. Among the states within 0.1 eV of the edge, that vertical distance falls to about 0.96 eV.", "Holes: 24.5 mₑ in the ab plane and 2100 along c, with a harmonic mean of 36.5. Their density-of-states mass, with all bands and valleys, is 16.7 mₑ. At the edge's own wavevector, the next band of its spin lies 0.15 eV lower. Among the states within 0.1 eV of the edge, that vertical distance falls to about 0.08 eV.", "HSE06 puts a band edge in another valley, so the masses may differ from these.", "The magnetic cell is twice as large as the crystal's primitive cell. That folds the bands, so the next band can be the same one, brought from another wavevector.", "The remaining notes are on the crystal's structure and ground state.", "Another structure of this formula, one built by analogy with a form of Ba₂CuF₆, in space group Cmce, lies 5 meV per atom below the crystal."], "on_the_method": {"known_error": "We have no test on magnets or on bands as narrow as its electrons' and holes', whose masses depend strongly on the functional and the U, and whose real carriers often hop as small polarons."}}, "run_times": {"this_property": ["r²SCAN+U single point with band energies, 4 runs (18 atoms, 160 k-points, spin-polarised): from 20 s (bands at 57 k-points) to 51 s (bands at 320 k-points) on 16 vCPUs (AMD EPYC), summing to 2.5 min.", "BoltzTraP2, band interpolation and Boltzmann transport (18 atoms, 6 bands, 57 irreducible k-points): 4 s on 4 vCPUs (Intel Xeon).", "Together these used 40 vCPU-minutes."]}}